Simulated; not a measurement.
{"reaction": "SiMe3(tBu) → SiMe3 + tBu", "what": "Loss of tBu from (tert-butyl)trimethylsilane as a radical, in the gas", "ligands": {"Me": "methyl", "tBu": "tert-butyl"}, "about": "Each species is calculated as one uncharged molecule in vacuum, in its lowest form found, whatever its form in a real solid, liquid or vapour. Molecules are chosen to fill series, and some have never been made.", "series": ["Loss of tBu from MMe3(tBu) as a radical, in the gas", "Loss of X from SiMe3X as a radical, in the gas", "Loss of tBu from Si(tBu)Z3 as a radical, in the gas"], "method": {"program": "The DFT code, in Gaussian basis sets, with all electrons and scalar relativity (X2C).", "structures": "Shapes, conformers and spins were searched with the learned potential OrbMol-v2. The lowest few of each spin were then relaxed in PBE0-D3(BJ), which also gave the harmonic vibrations. That used x2c-TZVPPall on C and H, and the energies' basis on other atoms.", "energies": "Single points on those structures, each with a search for lower electronic states, in x2c-TZVPPall (quadruple zeta from K on) with added diffuse functions, and with no counterpoise correction. Open shells are unrestricted, and so is a singlet where that lowers it. Each species has the spin that is lowest in ωB97M-V, which is the main method. ωB97M(2) is a double hybrid.", "CCSD(T)": "On restricted Hartree–Fock orbitals, in x2c-TZVPPall, plus MP2's change on going to x2c-QZVPPall with added diffuse functions. Hf to Hg instead have cc-pwCVTZ-PP and cc-pwCVQZ-PP, with core potentials. The valence is correlated, with any shells just under it, and the rest is frozen. It isn't extrapolated to a complete basis.", "thermal_terms": "An ideal gas at 1 bar, of rigid rotors with PBE0-D3(BJ)'s unscaled harmonic vibrations. The entropy of modes under about 100 cm⁻¹ is damped by Grimme's formula. Only one conformer counts, so entropies and free energies of floppy molecules are rough. All the methods share these terms, and the spin–orbit shift.", "charges_and_bond_orders": "Intrinsic charges and spin populations come from the DFT code's own form of intrinsic atomic orbitals, and bond orders are Wiberg–Mayer indices in similar orbitals.", "spin_orbit_coupling": "Only degenerate radicals' first-order lowering is counted, from their PBE0 orbitals, or for a free atom from the DFT code's built-in PBE atom."}, "check_against_measurements": "On 36 measured main-group bond enthalpies (nearly all to H, halogens or alkyls, and none of them to Ga or In), ωB97M-V is off by a mean of 10 kJ/mol (3.1%), and passes the marks that were set beforehand. Its changes between like molecules are 18% off, and 40 of the 40 clear ones have the right sign. The other methods' mean errors are PBE0-D3(BJ) 4.7% on 39, r²SCAN-D4 5.4% on 39, ωB97M(2) 3.3%, CCSD(T) 3.3% on 38. Cases that the two ωB97M functionals were probably fitted to don't count for those.", "check_of_the_search": "Of 139 random reactions that were searched again, with 2.5 times the effort and other random starts, 0 of 263 species and 2 of 32 saddles came out over 4 kJ/mol lower. The largest fall in a barrier was 41 kJ/mol (13%). The reaction enthalpies moved by a mean of 0.1 kJ/mol (0.04%). That leaves out 1 whose repeat hadn't ended.", "products_less_reactants": {"enthalpy_at_298_K_kJ_per_mol": {"ωB97M-V": 352.4, "PBE0-D3(BJ)": 320.5, "r²SCAN-D4": 303.7, "ωB97M(2)": 353.5, "CCSD(T)": 349.0}, "agreement": "The 5 values agree on its sign. They span 50 kJ/mol, or 14% of ωB97M-V's.", "its_parts_kJ_per_mol": {"ωB97M-V electronic energy": 365.0, "spin–orbit shift": 0.0, "PBE0-D3(BJ) zero-point energy": -16.1, "heating to 298 K": 3.5}, "PBE0-D3(BJ)_entropy_at_298_K_J_per_mol_K": 206, "ωB97M-V_Gibbs_energy_at_1_bar_kJ_per_mol": {"298 K": 291, "500 K": 249, "700 K": 208}, "D3(BJ)_dispersion's_part_of_PBE0's_value_kJ_per_mol": 22.2}, "the_broken_bond_in_PBE0-D3(BJ)": {"ligand": "tBu", "distances_Å": {"Si–C": 1.906}, "bond_order": 0.83, "relaxed_force_constant_N_per_m": 254, "ligand's_intrinsic_charge_e": -0.27, "ligand's_Bader_charge_e": -0.69, "electronic_energy_to_part_the_unrelaxed_fragments_kJ_per_mol": 374, "their_relaxation_afterwards_kJ_per_mol": {"the rest": -1, "the ligand": -41}}, "ceilings_on_the_rate": {"method": "A rough ceiling, as no path was searched: the equilibrium constant, times the rate at which the two products would rejoin if every collision of hard spheres 5 Å across did so, and at most kT/h. A barrier to rejoining, a change of spin or the need to line up makes the real rate lower, perhaps by powers of ten. It's the forward rate alone, in the high-pressure limit, so a small molecule at a reactor's pressure can be far slower, and a surface far faster. The rates aren't checked against measurements, and an error of 10 kJ/mol changes one 8-fold at 300 °C. The methods share their entropies, whose error can be tenfold too, and isn't in the spread.", "200 °C": {"log10_of_the_rate_per_s": {"ωB97M-V": -18.3, "PBE0-D3(BJ)": -14.8, "r²SCAN-D4": -12.9, "ωB97M(2)": -18.4, "CCSD(T)": -17.9}, "spread_across_methods_in_powers_of_ten": 5.5, "in_ωB97M-V": {"set_by": "the products' parting", "ΔH_kJ_per_mol": 351, "log10_of_the_prefactor_of_exp(−ΔH/RT)_per_s": 20.5}}, "300 °C": {"log10_of_the_rate_per_s": {"ωB97M-V": -11.5, "PBE0-D3(BJ)": -8.6, "r²SCAN-D4": -7.1, "ωB97M(2)": -11.6, "CCSD(T)": -11.2}, "spread_across_methods_in_powers_of_ten": 4.5, "in_ωB97M-V": {"set_by": "the products' parting", "ΔH_kJ_per_mol": 350, "log10_of_the_prefactor_of_exp(−ΔH/RT)_per_s": 20.4}}, "400 °C": {"log10_of_the_rate_per_s": {"ωB97M-V": -6.8, "PBE0-D3(BJ)": -4.3, "r²SCAN-D4": -3.0, "ωB97M(2)": -6.9, "CCSD(T)": -6.5}, "spread_across_methods_in_powers_of_ten": 3.9, "in_ωB97M-V": {"set_by": "the products' parting", "ΔH_kJ_per_mol": 349, "log10_of_the_prefactor_of_exp(−ΔH/RT)_per_s": 20.2}}}, "species": [{"species": "SiMe3(tBu)", "name": "(tert-butyl)trimethylsilane", "formula": "C7H18Si", "spin": "singlet", "starts_relaxed": {"by the learned potential": 24, "by DFT, until clearly higher": 1}, "in_PBE0-D3(BJ)": {"bonds_to_the_centre": [{"ligand": "Me", "count": 3, "distances_Å": {"Si–C": 1.877}, "bond_order": 0.9, "relaxed_force_constant_N_per_m": 280, "ligand's_intrinsic_charge_e": -0.29}, {"ligand": "tBu", "count": 1, "distances_Å": {"Si–C": 1.906}, "bond_order": 0.83, "relaxed_force_constant_N_per_m": 254, "ligand's_intrinsic_charge_e": -0.27}], "angles_degrees": {"C–Si–C": [109, 110]}, "centre's_charge_e": {"intrinsic": 1.15, "Bader": 2.82}, "dipole_moment_D": 0.14, "highest_filled_level_eV": -7.33, "orbital_gap_eV": 7.08, "zero_point_energy_kJ_per_mol": 609.6, "entropy_at_298_K_J_per_mol_K": 443, "strongest_harmonic_infrared_bands_[cm⁻¹,km/mol]": [[854, 140], [866, 165], [1270, 87], [3019, 127], [3088, 88]], "atoms_Å": "Si 0.000 0.000 0.000; C 1.194 -1.390 -0.407; H 2.197 -0.989 -0.575; H 1.261 -2.115 0.406; H 0.897 -1.925 -1.312; C 0.611 0.894 1.533; H 1.609 1.305 1.358; H 0.677 0.223 2.392; H -0.044 1.725 1.804; C -0.036 1.209 -1.435; H -0.372 0.731 -2.357; H -0.698 2.054 -1.234; H 0.964 1.610 -1.617; C -1.710 -1.682 1.479; C -1.744 -0.705 0.305; C -2.713 0.432 0.629; C -2.232 -1.438 -0.943; H -1.384 -1.199 2.403; H -1.042 -2.526 1.288; H -2.710 -2.092 1.660; H -3.719 0.034 0.806; H -2.787 1.150 -0.191; H -2.416 0.978 1.527; H -2.291 -0.775 -1.809; H -3.236 -1.846 -0.775; H -1.581 -2.275 -1.205"}}, {"species": "SiMe3", "name": "trimethylsilicon", "formula": "C3H9Si", "spin": "doublet", "⟨S²⟩_in_ωB97M-V": 0.751, "starts_relaxed": {"by the learned potential": 16, "by DFT, until clearly higher": 1}, "in_PBE0-D3(BJ)": {"bonds_to_the_centre": [{"ligand": "Me", "count": 3, "distances_Å": {"Si–C": 1.879}, "bond_order": 0.93, "relaxed_force_constant_N_per_m": 273, "ligand's_intrinsic_charge_e": -0.28}], "angles_degrees": {"C–Si–C": [110]}, "centre's_charge_e": {"intrinsic": 0.85, "Bader": 2.1}, "centre's_intrinsic_spin_population": 0.89, "dipole_moment_D": 0.73, "highest_filled_level_eV": -5.2, "orbital_gap_eV": 3.71, "zero_point_energy_kJ_per_mol": 287.4, "entropy_at_298_K_J_per_mol_K": 337, "strongest_harmonic_infrared_bands_[cm⁻¹,km/mol]": [[725, 30], [860, 192], [1261, 46], [3029, 30], [3112, 22]], "atoms_Å": "Si 0.000 0.000 0.000; C 0.054 0.152 1.872; H -0.564 -0.611 2.349; H 1.072 0.048 2.250; H -0.323 1.133 2.182; C 1.090 1.308 -0.794; H 0.731 2.309 -0.529; H 1.080 1.225 -1.882; H 2.124 1.222 -0.457; C -1.767 0.159 -0.618; H -2.412 -0.603 -0.177; H -2.173 1.140 -0.350; H -1.819 0.059 -1.704"}}, {"species": "tBu", "name": "tert-butyl radical", "formula": "C4H9", "smiles": "C[C](C)C", "spin": "doublet", "⟨S²⟩_in_ωB97M-V": 0.754}], "run_times": ["search over shapes, conformers and spins, with the learned potential OrbMol-v2, 3 runs (13 to 26 atoms): 9 to 69 s each on 4 vCPUs (AMD EPYC).", "PBE0-D3(BJ) relaxations and vibrations, in the DFT code (26 atoms): 130 s on 8 vCPUs (AMD EPYC).", "single points in four functionals, with PBE0's charges and bond orders, in the DFT code (26 atoms): 111 s on 8 vCPUs (AMD EPYC).", "PBE0-D3(BJ) relaxations and vibrations, in the DFT code, 2 runs (13 atoms): 30 to 42 s each on 4 vCPUs (AMD EPYC).", "single points in four functionals, with PBE0's charges and bond orders, in the DFT code, 2 runs (13 atoms): 39 to 47 s each on 4 vCPUs (AMD EPYC).", "CCSD(T) in a triple-zeta basis, and MP2 in a quadruple-zeta one, in the DFT code (26 atoms): 476 s on 32 vCPUs (AMD EPYC).", "CCSD(T) in a triple-zeta basis, and MP2 in a quadruple-zeta one, in the DFT code (13 atoms): 43 s on 16 vCPUs (AMD EPYC).", "CCSD(T) in a triple-zeta basis, and MP2 in a quadruple-zeta one, in the DFT code (13 atoms): 83 s on 8 vCPUs (AMD EPYC).", "PBE0-D3(BJ) single points of the two unrelaxed fragments, in the DFT code (13 atoms): 9 s on 8 vCPUs (AMD EPYC)."]}